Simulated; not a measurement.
{"formula": "VCoIr", "space_group": "P6_3/mmc", "property": "magnetic moments under pressure", "method": {"name": "r²SCAN, from cells of slightly less and more volume with the shape and atoms relaxed, at 0 K", "program": "dft", "known_error": "In our tests of r²SCAN on three strongly magnetic metals, the net moment's fall with pressure was within 12% of the measured one in two of them, but three times too small in YFe₂, and in 29 crystals whose d ln m/d ln V was 1 or more, another meta-GGA found no magnetic order in half, and typically differed by a factor of two in the rest."}, "notes": ["The values leave out spin–orbit coupling.", "The remaining notes are on the crystal's structure and ground state.", "r²SCAN puts the magnetic metals Cr, Fe and Co too low in energy beside many of their compounds, so one that has been made can seem unstable, most of all where that element is among its competing phases.", "r²SCAN can give a metal moments that are too large, or that the real one lacks, and can choose the wrong order."], "structure": {"cell": {"a": 4.064, "c": 5.248}, "sites": [["V", "2c", "1/3", "2/3", 0.25], ["Co", "2d", "1/3", "2/3", 0.75], ["Ir", "2a", 0, 0, 0]], "relaxed_in": "r²SCAN", "starting_structure": "a calculated one from the Alexandria database"}, "values": {"log_moment_slope_with_log_volume": 3.33, "hydrostatic_bulk_modulus_GPa": 260}, "ground_state": {"method": "r²SCAN", "program": "dft", "energy_above_hull_meV_per_atom": 47, "magnetic_order": "antiferromagnetic"}, "notes_on_the_results": {"notes": ["With 2% less and more volume (steps of 0.02 in ln V), and the shape and atoms relaxed, in the same magnetic order, the pressure changes by +5.44 and −4.96 GPa, which is a bulk modulus of 260 GPa. Each 1% of volume changes a by 0.34% and c by 0.32%.", "The integral of the spin density's size, which is 0.72 μB per atom, changes by −6.83% when squeezed and by +6.51% when stretched, so d ln m/d ln V is 3.33."]}, "run_times": {"this_property": ["r²SCAN relaxation in a fixed cell, 5 runs (6 atoms, 1,440 k-points, spin-polarised, 1 step): 10 to 15 s each on 16 vCPUs (AMD EPYC), summing to 68 s."]}}